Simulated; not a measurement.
{"formula": "C3H12NNaO8P2", "space_group": "P-1", "property": "effective masses", "method": {"name": "r²SCAN+rVV10 without spin–orbit coupling or phonons, as the bare bands' conductivity masses, averaged over each edge's carriers at 300 K", "program": "The DFT code and BoltzTraP2 26.3.1", "known_error": "We have no test on bands as narrow as its holes', whose masses depend strongly on the functional, and whose real carriers often hop as small polarons, while in our tests the electrons' masses of 12 semiconductors were 8% off HSE06's."}, "notes": ["A carrier's mass is the harmonic mean over directions.", "The distance to the next band is the least at one k-point, among the states within 0.1 eV of the edge.", "A density-of-states mass gives the effective density of states at 300 K, and can lie under the conductivity mass where a band isn't parabolic.", "Values are capped at 50 mₑ. A heavier mass is only rough, and the interpolation's noise can make it far too light.", "Coordinates of k are in the reciprocal axes of the conventional cell.", "The remaining notes are on the crystal's structure and ground state.", "The gap in r²SCAN+rVV10 is typically 20 to 30% too narrow, by our tests."], "structure": {"cell": {"a": 5.827, "b": 9.062, "c": 9.229, "alpha": 85.86, "beta": 77.03, "gamma": 87.71}, "sites": [["Na", "2i", 0.2012, 0.3996, 0.3808], ["C", "2i", 0.1155, 0.0143, 0.8091], ["C", "2i", 0.1696, 0.9446, 0.6597], ["C", "2i", 0.3363, 0.8088, 0.6459], ["P", "2i", 0.2363, 0.6614, 0.7929], ["P", "2i", 0.3518, 0.744, 0.457], ["O", "2i", 0.0177, 0.3701, 0.1955], ["O", "2i", 0.1587, 0.6387, 0.4594], ["O", "2i", 0.261, 0.7279, 0.942], ["O", "2i", 0.3567, 0.8772, 0.3472], ["O", "2i", 0.3603, 0.2997, 0.9727], ["O", "2i", 0.3962, 0.3389, 0.5783], ["O", "2i", 0.4133, 0.5331, 0.7595], ["O", "2i", 0.4305, 0.1597, 0.3411], ["N", "2i", 0.0133, 0.1656, 0.7876], ["H", "2i", -0.0154, 0.9519, 0.8908], ["H", "2i", 0.0045, 0.9144, 0.6333], ["H", "2i", 0.0432, 0.785, 0.113], ["H", "2i", 0.1352, 0.2316, 0.7167], ["H", "2i", 0.1321, 0.8414, 0.2604], ["H", "2i", 0.2483, 0.0284, 0.5735], ["H", "2i", 0.2291, 0.3285, 0.0559], ["H", "2i", 0.2725, 0.0255, 0.8525], ["H", "2i", 0.3809, 0.3856, 0.9002], ["H", "2i", 0.4251, 0.7161, 0.9705], ["H", "2i", 0.3958, 0.4235, 0.6462], ["H", "2i", 0.4124, 0.0509, 0.3424]], "relaxed_in": "r²SCAN+rVV10", "starting_structure": "a measured one from the Crystallography Open Database"}, "values": {"electron_mass_mₑ": 1.4, "electron_masses_by_direction_mₑ": {"at 17° from the normal to the bc plane": 0.98, "at 17° from c": 1.2, "at 15° from b": 2.7}, "electron_density_of_states_mass_mₑ": 1.5, "effective_density_of_conduction_states_at_300_K_per_cm3": 4.8e+19, "conduction_bottom_at": "Γ", "distance_to_the_next_conduction_band_eV": 0.41, "hole_mass_mₑ": 14, "hole_masses_by_direction_mₑ": {"at 30° from [11−1]": 8.7, "at 18° from [1−11]": 13, "at 15° from [011]": "over 50"}, "hole_density_of_states_mass_mₑ": 10, "effective_density_of_valence_states_at_300_K_per_cm3": 8.3e+20, "valence_top_at": "zone-boundary point k = (0.5, 0.5, 0)", "distance_to_the_next_valence_band_eV": 0.25}, "ground_state": {"method": "r²SCAN+rVV10", "program": "dft", "energy_above_hull_meV_per_atom": 109, "magnetic_order": "none"}, "notes_on_the_results": {"notes": ["Holes, whose edge lies at the zone-boundary point k = (0.5, 0.5, 0): 8.74 mₑ at 30° from [11−1], 12.8 at 18° from [1−11] and 55 at 15° from [011], with a harmonic mean of 14.2. Their density-of-states mass, with all bands and valleys, is 10.3 mₑ. At the edge's own wavevector, the next band lies 0.36 eV lower. Among the states within 0.1 eV of the edge, that vertical distance falls to about 0.25 eV."]}, "run_times": {"this_property": ["r²SCAN+rVV10 single point with band energies, 5 runs (54 atoms, 24 k-points): from 20 s (bands at 58 k-points) to 42 s (bands at 300 k-points) on 16 vCPUs (AMD EPYC), summing to 2.8 min.", "BoltzTraP2, band interpolation and Boltzmann transport (54 atoms, 4 bands, 580 irreducible k-points): 7 s on 4 vCPUs (AMD EPYC).", "Together these used 46 vCPU-minutes."]}}